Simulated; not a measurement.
{"formula": "Cd0.625Sn0.375S", "space_group": "P6_3mc", "property": "random alloy", "of": {"alloy": "Cd1-xSnxS", "x": 0.375}, "method": {"name": "r²SCAN+rVV10 on a special quasirandom cell of 96 atoms, at 0 K and without the entropy of mixing; the gap is HSE06's without spin–orbit coupling, self-consistent on one k-point, plus what a dense mesh adds in the end members, and with degenerate band edges averaged", "program": "The DFT code, and icet 4.0 for the arrangement", "known_error": "In our tests on 14 alloys of tetrahedral semiconductors, the gap (with spin–orbit coupling, where that was calculated) was on average 0.2 eV narrower than the measured one (mostly at low temperature); and six alloys' interaction parameters lay on average 0.03 eV from those fitted to phase diagrams, usually above."}, "notes": ["The distances are means over each shared site's 4 nearest atoms in the structure that is given, and leave out any bond that the cell has formed since."], "caution": "Some of these results are doubtful; see the notes after them.", "values": {"band_gap_eV": 1.84, "band_gap_with_spin_orbit_eV": null, "gap_type": null, "bowing_at_this_x_eV": null, "end_members_gaps_in_this_structure_eV": {"CdS": 2.23}, "mixing_energy_meV_per_atom": 11.6, "interaction_parameter_eV_per_shared_site": 0.099, "formation_energy_eV_per_atom": -0.578, "density_g_per_cm3": 4.74, "volume_Å3_per_atom": 25.72, "volume_above_vegards_law_percent": -4.7, "mean_lengths_of_the_given_structures_bonds_Å": {"Cd–S": 2.55, "Sn–S": 2.81}}, "structure": {"cell": {"a": 4.282, "c": 6.501}, "sites": [[{"Cd": 0.625, "Sn": 0.375}, "2b", "1/3", "2/3", 0], ["S", "2b", "1/3", "2/3", 0.38]], "relaxed_in": "r²SCAN+rVV10", "starting_structure": "one between the relaxed CdS and SnS, both begun in the structure of CdS, which is a measured one from the Crystallography Open Database"}, "ground_state": {"method": "r²SCAN+rVV10", "program": "dft", "energy_above_hull_meV_per_atom": 108}, "notes_on_the_results": {"notes": ["The cell didn't keep the structure that is given, since its atoms moved up to 1.9 Å from their sites and it was strained by 5%, so its values are those of a distorted form.", "The valence top has only 6% of its weight at H and the conduction bottom has only 16% of its weight at Γ, unlike an end member's, so the gap counts as neither direct nor indirect. It may be narrower in a larger cell.", "The gap with spin–orbit coupling has no value, since the valence top's levels lie 0.39 eV apart in this cell, and the coupling moves them differently. Taken as it stands, the coupling's change of −0.12 eV would give 1.72 eV.", "The bowing has no value, since the end members' structures differ too much. Taken as they stand, the gaps would give 3.69 eV.", "That figure is of the gap from H to Γ, which is 3.40 eV in CdS and 1.54 in SnS.", "In the form that it relaxes to, SnS has a gap of 1.27 eV.", "SnS keeps this space group, but differs much from CdS in its atoms' places or its cell's shape, and the mixing energy and Vegard's law are taken from that form.", "By a learned potential, SnS would distort in this structure and gain 102 meV per atom. Its energy and volume leave that out, while the alloy's cell was free to distort, so the mixing energy may be too low, and the departure from Vegard's law may be the distortion's.", "Among measured and predicted phases the hull is of CdS (P6_3mc) and SnS (Pnma), and lies 96 meV per atom below those end members.", "The structure is the supercell's average, in CdS's symmetry, and the atoms lie up to 1.89 Å from its sites. A learned potential took the relaxation's first steps, and DFT finished it.", "The formation energy is relative to grey Sn, hcp Cd and orthorhombic S₈."]}, "run_times": {"this_property": ["r²SCAN+rVV10 single point, 2 runs (4 atoms): 6 s (144 k-points, spin-polarised) and 7 s (486 k-points) on 4 vCPUs (AMD EPYC).", "r²SCAN+rVV10 relaxation (4 atoms, 144 k-points, 5 steps): 4 s on 4 vCPUs (AMD EPYC 9R45).", "r²SCAN+rVV10 single point with band energies, 2 runs (4 atoms, 144 k-points): 6 s (bands at 3 k-points) and 7 s (bands at 64 k-points) on 4 vCPUs (AMD EPYC).", "The learned potential PET-MAD, first guess at the structure, which DFT may not use (4 atoms): 13 s on 4 vCPUs (AMD EPYC).", "r²SCAN+rVV10 single point, 5 runs (4 atoms): from 6 s (448 k-points) to 8 s (100 k-points, spin-polarised) on 4 vCPUs (AMD EPYC), summing to 34 s.", "r²SCAN+rVV10 relaxation, 4 runs (4 atoms): from 6 s (4×4×4 k-mesh, 2 steps) to 14 s (448 k-points, 6 steps) on 4 vCPUs (AMD EPYC), summing to 42 s.", "r²SCAN+rVV10 relaxation (96 atoms, 2×2×2 k-mesh, 9 steps): 4.1 min on 16 vCPUs (AMD EPYC).", "r²SCAN+rVV10 single point with band energies, 4 runs (4 atoms): from 5 s (100 k-points, bands at 18 k-points) to 8 s (100 k-points, bands at 70 k-points) on 4 vCPUs (AMD EPYC), summing to 23 s.", "r²SCAN+rVV10 single point with band energies (96 atoms, 1 k-point, bands at 2 k-points): 25 s on 16 vCPUs (AMD EPYC).", "The learned potential PET-MAD, relaxations of the shaken end members, with the choice of their supercell (96 atoms): 3.2 min on 4 vCPUs (AMD EPYC).", "HSE06 single point with band energies, 4 runs (4 atoms, bands at 3 k-points): from 13 s (24 k-points) to 19 s (144 k-points) on 16 vCPUs (AMD EPYC), summing to 67 s.", "icet and the learned potential PET-MAD, search for a special quasirandom structure, and its relaxation to start DFT from (96 atoms): 3.2 min on 4 vCPUs (AMD EPYC).", "r²SCAN+rVV10+SOC single point with band energies, 2 runs (4 atoms, 24 k-points, bands at 3 k-points): 8 s each on 4 vCPUs (AMD EPYC).", "r²SCAN+rVV10+SOC single point with band energies (96 atoms, 1 k-point, bands at 2 k-points): 1.8 min on 16 vCPUs (AMD EPYC).", "HSE06 single point with unfolded bands (96 atoms, 1 k-point, bands at 2 k-points): 21 min on 32 vCPUs (AMD EPYC).", "Together these used 14 vCPU-hours.", "Its runs, timed or not, include those on its pure end members."]}}